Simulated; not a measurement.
{"formula": "Nb4Ir5Sb5", "space_group": "I-4", "property": "Mössbauer parameters", "of": {"nucleus": "121Sb"}, "method": {"name": "r²SCAN", "program": "dft", "known_error": "In our tests its isomer shifts missed 16 measured ones by 0.5 mm/s on average, and its quadrupole couplings missed 83 measured ones of various elements, three of them Sb's, by 10% in the median."}, "notes": ["The parameters are for atoms at rest. Velocities are for the γ ray of 37.13 keV. The coupling is eQVzz, for the ground level's tabulated quadrupole moment Q of −543 mb (Stone, IAEA, INDC(NDS)-0833, 2021). A site's number counts its element's sites in the structure's order.", "The isomer shift is against InSb, from the density at the nucleus by a straight line that is fitted to the measured shifts of 16 sites. In our tests that line put InSb itself at +0.47 mm/s, and not at zero. How well it ranks similar crystals hasn't been tested.", "Spin–orbit coupling is left out, which can move the gradients at and beside Ir and Sb. In our tests it moved some heavy elements' by next to nothing, and Bi's in Bi₂Se₃ by over half."], "caution": "The crystal's structure or ground state is in some doubt; see the notes after the results.", "values": {"sites": {"Sb1": {"isomer_shift_mm_per_s": 2.2, "quadrupole_coupling_mm_per_s": -1.04, "Vzz_1e21_V_per_m2": 2.38, "asymmetry": 0, "Vzz_axis": "along c"}, "Sb2": {"isomer_shift_mm_per_s": 2.36, "quadrupole_coupling_mm_per_s": 3.88, "Vzz_1e21_V_per_m2": -8.86, "asymmetry": 0.33, "Vzz_axis": "at 85° to its shortest bond (to Ir)"}}, "mean_isomer_shift_mm_per_s": 2.33}, "structure": {"cell": {"a": 9.739, "c": 6.22}, "sites": [["Nb", "8g", 0.0974, 0.1986, 0.2541], ["Ir", "2a", 0, 0, 0], ["Ir", "8g", 0.1084, 0.7144, 0.4763], ["Sb", "2c", 0, 0.5, 0.25], ["Sb", "8g", 0.0892, 0.2182, 0.7573]], "relaxed_in": "r²SCAN", "starting_structure": "a calculated one from the Open Quantum Materials Database"}, "ground_state": {"method": "r²SCAN", "program": "dft", "energy_above_hull_meV_per_atom": 0, "magnetic_order": "none"}, "notes_on_the_results": {"notes": ["By Löwdin's projections, Sb1's valence shell holds 1.57 s and 3.58 p electrons, of which the p orbital along the axis of Vzz holds 1.20 electrons, and the two across it 1.19 each on average; Sb2's valence shell holds 1.54 s and 3.50 p electrons, of which the p orbital along the axis of Vzz holds 1.22 electrons, and the two across it 1.14 each on average. These counts move charge from anions to cations, so they compare only between sites with like neighbours, and to about 0.03 electron. In our tests an imbalance of under 0.2 electron followed the gradient poorly. In a few test crystals an s electron was worth about −19 mm/s of shift, and a p electron +1.", "The remaining notes are on the crystal's structure and ground state.", "Without spin–orbit coupling, a narrow gap in r²SCAN of a compound of Sb, Te, Hg or Tl can be too wide as well as too narrow."]}, "run_times": {"this_property": ["r²SCAN single point with electric field gradients (14 atoms, 160 k-points): 28 s on 4 vCPUs (AMD EPYC).", "r²SCAN single point (14 atoms, 160 k-points): 44 s on 4 vCPUs (AMD EPYC).", "Together these used 4.8 vCPU-minutes."]}}